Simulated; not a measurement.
{"formula": "Li2NpPuS4", "space_group": "P2/m", "property": "effective masses", "method": {"name": "r²SCAN without spin–orbit coupling or phonons, as the bare bands' conductivity masses, averaged over each edge's carriers at 300 K", "program": "The DFT code and BoltzTraP2 26.3.1", "known_error": "We have no test on magnets or on bands as narrow as its electrons', whose masses depend strongly on the functional, and whose real carriers often hop as small polarons."}, "notes": ["A carrier's mass is the harmonic mean over directions.", "The distance to the next band is the least at one k-point, among the states within 0.1 eV of the edge.", "A density-of-states mass is that of one band with both spins which would hold as many carriers.", "The moments are held in their order, which a real crystal may have lost at 300 K. Another order, even of nearly the same energy, can halve or double a heavy mass.", "Values are capped at 50 mₑ. A heavier mass is only rough, and the interpolation's noise can make it far too light.", "In reality an actinide's 5f bands are much changed by spin–orbit coupling and by correlation, which are left out, so the figures for any edge that is made of them are only a rough guide.", "Coordinates of k are in the reciprocal axes of the conventional cell.", "The remaining notes are on the crystal's structure and ground state.", "A partly filled 5f shell has several states in r²SCAN, and a calculation can end in one that is up to 0.1 eV per atom above the lowest, with another gap and another ranking of the magnetic orders.", "The ground state's moments on neptunium and plutonium are the spins alone, without the orbital moments that spin–orbit coupling brings. The real moments on neptunium and plutonium, and their order, may be quite different, or they may vanish.", "r²SCAN puts the filled 5f levels of neptunium and plutonium too high and the empty ones too low, so the real gap may be much wider than r²SCAN's.", "The ground state's two gaps alone don't show whether spin–orbit coupling has inverted the bands.", "With spin–orbit coupling a gap in r²SCAN is usually too narrow, unless the bands are inverted, so it needn't be nearer the real one than the gap without.", "r²SCAN can choose the wrong magnetic order, or give one to a crystal that really has none."], "caution": "Some of these results are doubtful; see the notes after them.", "values": {"electron_mass_mₑ": 8.9, "electron_masses_by_direction_mₑ": {"along b": 4.0, "at 12° from c": 14, "at 12° from the normal to the bc plane": "over 50"}, "electron_density_of_states_mass_mₑ": 8.8, "effective_density_of_conduction_states_at_300_K_per_cm3": 6.6e+20, "conduction_bottom_at": "zone-boundary point k = (0.5, 0.5, 0)", "distance_to_the_next_conduction_band_of_its_spin_eV": 0.02, "distance_to_the_conduction_bottom_of_the_other_spin_eV": 0.83, "hole_mass_mₑ": 0.87, "hole_masses_by_direction_mₑ": {"along b": 0.33, "at 2° from the normal to the ab plane": 3.3, "at 2° from a": 15}, "hole_density_of_states_mass_mₑ": 1.3, "effective_density_of_valence_states_at_300_K_per_cm3": 3.6e+19, "valence_top_at": "zone-boundary point k = (0.5, 0, 0)", "distance_to_the_next_valence_band_of_its_spin_eV": 0.37, "distance_to_the_valence_top_of_the_other_spin_eV": 2.22}, "structure": {"cell": {"a": 6.587, "b": 4.038, "c": 6.946, "beta": 110.6}, "sites": [["Li", "1a", 0, 0, 0], ["Li", "1f", 0, 0.5, 0.5], ["Np", "1e", 0.5, 0.5, 0], ["Pu", "1g", 0.5, 0, 0.5], ["S", "2m", 0.2465, 0, 0.7484], ["S", "2n", 0.2472, 0.5, 0.2492]], "relaxed_in": "r²SCAN", "starting_structure": "a calculated one from the Alexandria database"}, "ground_state": {"method": "r²SCAN", "program": "dft", "energy_above_hull_meV_per_atom": 17, "magnetic_order": "ferromagnetic", "kind_of_order_is_decided_in_this_method": false}, "notes_on_the_results": {"notes": ["Spin–orbit coupling, which is left out, takes much of r²SCAN's gap, so the real masses may be far from these, and even several times lighter.", "Electrons, whose edge lies at the zone-boundary point k = (0.5, 0.5, 0): 3.96 mₑ along b, 13.7 at 12° from c and 82 at 12° from the normal to the bc plane, with a harmonic mean of 8.88. Their density-of-states mass, that of one band with both spins which would hold as many carriers as all their valleys do, is 8.82 mₑ. At the edge's own wavevector, the next band of its spin lies 0.17 eV higher. Among the states within 0.1 eV of the edge, that vertical distance falls to about 0.02 eV. The other spin's edge lies about 0.83 eV higher.", "HSE06 puts the conduction bottom at zone-boundary point k = (0.5, 0.5, −0.5), so the electrons' masses may differ from these.", "The gap of these bands, 0.20 eV, is well under HSE06's, 1.07, so their edges may be other states than the real ones, or have other shapes.", "The remaining notes are on the crystal's structure and ground state.", "The magnetic order is undecided, since the states that were compared may fill their orbitals differently.", "The gap depends on the magnetic order: on the k-points of the final runs in r²SCAN, an order with opposed spins at +12.8 meV per Np or Pu atom has a gap about 0.5 eV wider than the given order's.", "An earlier run with moments ended about 29 meV per atom below the ground state that is given, in a state of the electrons that the final runs didn't find again. So the crystal's energy is probably too high by about that, and the differences between its magnetic orders are in doubt."]}, "run_times": {"this_property": ["r²SCAN single point with band energies, 5 runs (8 atoms, 240 k-points, spin-polarised): from 62 s (bands at 93 k-points) to 2.6 min (bands at 320 k-points) on 16 vCPUs, summing to 7.2 min.", "BoltzTraP2, band interpolation and Boltzmann transport (8 atoms, 6 bands, 607 irreducible k-points): 9 s on 4 vCPUs (AMD EPYC).", "Together these used 1.9 vCPU-hours."]}}